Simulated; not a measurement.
{"series": "A free film of a compound in the phase polar orthorhombic (Pca2₁) with (101) faces, 8 layers of cations thick, at its crystal's own lattice, with 1 × (F⁻ added on the polarisation's positive face and H⁺ added on its negative one) in the cell", "what_changes": "the compound", "about": "These values are gathered from the members' own records, and the series may have further members that aren't given here. A pair of members is compared in the methods that have both. The methods disagree on it if two put it in opposite orders, each by more than any stated margin, and it's otherwise too close to tell if one is within that margin. Signs are counted likewise. A percentage is null where the mean size is within the margin. Agreement between methods doesn't show that they're right.", "quantities": [{"quantity": "the mean surface energy of its two faces, against free HF at 0 K, in J/m²", "methods_and_checks": ["Single points, in VASP unless another code is named, on r²SCAN+rVV10 structures that the learned potential PET-MAD searched, at 0 K with static nuclei. One-shot HSE06 is HSE06's energy and levels on r²SCAN+rVV10's orbitals, without self-consistency. It hasn't been checked against measurements. A search with twice the effort, from another seed, found a lower form, by over 0.02 J/m², in 3 of 34 films with an ending or moved ions that keep their phase. The largest gain was 0.09 J/m², or 8% of their mean surface energy. The records give the forms so found, but a film with no such start may have missed as much."], "members": [{"member": "HfO2", "note": "The bare film that its change counts from is only metastable, 0.27 J/m² over one that has left the phase, in r²SCAN+rVV10.", "r²SCAN+rVV10": 1.455, "r²SCAN": 1.23, "PBEsol": 1.16, "LDA": 1.337, "one-shot HSE06": 1.147, "HSE06": 1.143}, {"member": "ZrO2", "note": "The bare film that its change counts from is only metastable, 0.24 J/m² over one that has left the phase, in r²SCAN+rVV10.", "r²SCAN+rVV10": 1.292, "r²SCAN": 1.087, "PBEsol": 1.046, "LDA": 1.223, "one-shot HSE06": 1.043, "HSE06": 1.041}, {"member": "Hf0.5Zr0.5O2", "note": "The bare film that its change counts from is only metastable, 0.21 J/m² over one that has left the phase, in r²SCAN+rVV10.", "r²SCAN+rVV10": 1.363, "r²SCAN": 1.147, "PBEsol": 1.097, "LDA": 1.277, "one-shot HSE06": 1.088, "HSE06": 1.085}], "agreement": {"margin": 0.02, "all methods": {"on_each_member's_sign": {"agree": 3, "disagree": 0}, "on_each_pair's_order": {"agree": 3, "disagree": 0}}, "r²SCAN against r²SCAN+rVV10": {"on_each_member's_sign": {"agree": 3, "disagree": 0}, "on_each_pair's_order": {"agree": 3, "disagree": 0}, "mean_difference": -0.215, "mean_absolute_difference_as_percent_of_the_mean_size": 15.7, "mean_absolute_difference_in_changes_between_members_as_percent_of_their_mean_size": 12.3}, "PBEsol against r²SCAN+rVV10": {"on_each_member's_sign": {"agree": 3, "disagree": 0}, "on_each_pair's_order": {"agree": 3, "disagree": 0}, "mean_difference": -0.269, "mean_absolute_difference_as_percent_of_the_mean_size": 19.6, "mean_absolute_difference_in_changes_between_members_as_percent_of_their_mean_size": 30.1}, "LDA against r²SCAN+rVV10": {"on_each_member's_sign": {"agree": 3, "disagree": 0}, "on_each_pair's_order": {"agree": 3, "disagree": 0}, "mean_difference": -0.091, "mean_absolute_difference_as_percent_of_the_mean_size": 6.6, "mean_absolute_difference_in_changes_between_members_as_percent_of_their_mean_size": 30.1}, "one-shot HSE06 against r²SCAN+rVV10": {"on_each_member's_sign": {"agree": 3, "disagree": 0}, "on_each_pair's_order": {"agree": 3, "disagree": 0}, "mean_difference": -0.277, "mean_absolute_difference_as_percent_of_the_mean_size": 20.2, "mean_absolute_difference_in_changes_between_members_as_percent_of_their_mean_size": 36.2}, "HSE06 against r²SCAN+rVV10": {"on_each_member's_sign": {"agree": 3, "disagree": 0}, "on_each_pair's_order": {"agree": 3, "disagree": 0}, "mean_difference": -0.28, "mean_absolute_difference_as_percent_of_the_mean_size": 20.5, "mean_absolute_difference_in_changes_between_members_as_percent_of_their_mean_size": 37.4}}}, {"quantity": "the film's energy over the compound's usual crystal, against free HF at 0 K, in meV per cation", "methods_and_checks": ["Single points, in VASP unless another code is named, on r²SCAN+rVV10 structures that the learned potential PET-MAD searched, at 0 K with static nuclei. One-shot HSE06 is HSE06's energy and levels on r²SCAN+rVV10's orbitals, without self-consistency. It hasn't been checked against measurements. A search with twice the effort, from another seed, found a lower form, by over 0.02 J/m², in 3 of 34 films with an ending or moved ions that keep their phase. The largest gain was 0.09 J/m², or 8% of their mean surface energy. The records give the forms so found, but a film with no such start may have missed as much."], "members": [{"member": "HfO2", "note": "The bare film that its change counts from is only metastable, 0.27 J/m² over one that has left the phase, in r²SCAN+rVV10.", "r²SCAN+rVV10": 458.0, "r²SCAN": 410.9, "PBEsol": 389.4, "LDA": 428.1, "one-shot HSE06": 397.7, "HSE06": 397.1}, {"member": "ZrO2", "note": "The bare film that its change counts from is only metastable, 0.24 J/m² over one that has left the phase, in r²SCAN+rVV10.", "r²SCAN+rVV10": 408.7, "r²SCAN": 364.4, "PBEsol": 354.9, "LDA": 393.8, "one-shot HSE06": 364.0, "HSE06": 363.9}, {"member": "Hf0.5Zr0.5O2", "note": "The bare film that its change counts from is only metastable, 0.21 J/m² over one that has left the phase, in r²SCAN+rVV10.", "r²SCAN+rVV10": 430.0, "r²SCAN": 384.1, "PBEsol": 370.3, "LDA": 409.9, "one-shot HSE06": 378.7, "HSE06": 378.0}], "agreement": {"margin": 3.0, "all methods": {"on_each_member's_sign": {"agree": 3, "disagree": 0}, "on_each_pair's_order": {"agree": 3, "disagree": 0}}, "r²SCAN against r²SCAN+rVV10": {"on_each_member's_sign": {"agree": 3, "disagree": 0}, "on_each_pair's_order": {"agree": 3, "disagree": 0}, "mean_difference": -45.8, "mean_absolute_difference_as_percent_of_the_mean_size": 10.6, "mean_absolute_difference_in_changes_between_members_as_percent_of_their_mean_size": 5.7}, "PBEsol against r²SCAN+rVV10": {"on_each_member's_sign": {"agree": 3, "disagree": 0}, "on_each_pair's_order": {"agree": 3, "disagree": 0}, "mean_difference": -60.7, "mean_absolute_difference_as_percent_of_the_mean_size": 14.0, "mean_absolute_difference_in_changes_between_members_as_percent_of_their_mean_size": 30.0}, "LDA against r²SCAN+rVV10": {"on_each_member's_sign": {"agree": 3, "disagree": 0}, "on_each_pair's_order": {"agree": 3, "disagree": 0}, "mean_difference": -21.6, "mean_absolute_difference_as_percent_of_the_mean_size": 5.0, "mean_absolute_difference_in_changes_between_members_as_percent_of_their_mean_size": 30.4}, "one-shot HSE06 against r²SCAN+rVV10": {"on_each_member's_sign": {"agree": 3, "disagree": 0}, "on_each_pair's_order": {"agree": 3, "disagree": 0}, "mean_difference": -52.1, "mean_absolute_difference_as_percent_of_the_mean_size": 12.1, "mean_absolute_difference_in_changes_between_members_as_percent_of_their_mean_size": 31.6}, "HSE06 against r²SCAN+rVV10": {"on_each_member's_sign": {"agree": 3, "disagree": 0}, "on_each_pair's_order": {"agree": 3, "disagree": 0}, "mean_difference": -52.6, "mean_absolute_difference_as_percent_of_the_mean_size": 12.2, "mean_absolute_difference_in_changes_between_members_as_percent_of_their_mean_size": 32.7}}}, {"quantity": "the film's gap, in eV", "methods_and_checks": ["Single points, in VASP unless another code is named, on r²SCAN+rVV10 structures that the learned potential PET-MAD searched, at 0 K with static nuclei. One-shot HSE06 is HSE06's energy and levels on r²SCAN+rVV10's orbitals, without self-consistency. The crystals' ionisation energies in HSE06, one-shot or self-consistent, against 9 from photoemission on oxides and GaN: 7% off on average (our mark is 10%), and 3 are too large in size; the changes between them are 71% off (mark 50%), and 24 of 27 go the right way. This missed our marks. A search with twice the effort, from another seed, found a lower form, by over 0.02 J/m², in 3 of 34 films with an ending or moved ions that keep their phase. The largest gain was 0.09 J/m², or 8% of their mean surface energy. The records give the forms so found, but a film with no such start may have missed as much. With hydrogen on the faces, the levels depend on which of several nearly tied arrangements is lowest. In 33 of our first 94 watered films with several forms, those within 0.1 eV of each other differed by over 0.5 eV in the vacuum's step, and by up to 1.9 eV, or 30% of an ionisation energy. One-shot gaps are wider than self-consistent ones by 10% in TiO2, 32% in CeO2, and within 5% of them in our other compounds that had both."], "members": [{"member": "HfO2", "note": "The bare film that its change counts from is only metastable, 0.27 J/m² over one that has left the phase, in r²SCAN+rVV10.", "r²SCAN+rVV10": 4.43, "one-shot HSE06": 5.43, "HSE06": 5.23}, {"member": "ZrO2", "note": "The bare film that its change counts from is only metastable, 0.24 J/m² over one that has left the phase, in r²SCAN+rVV10.", "r²SCAN+rVV10": 4.11, "one-shot HSE06": 5.3, "HSE06": 5.16}, {"member": "Hf0.5Zr0.5O2", "note": "The bare film that its change counts from is only metastable, 0.21 J/m² over one that has left the phase, in r²SCAN+rVV10.", "r²SCAN+rVV10": 4.35, "one-shot HSE06": 5.49, "HSE06": 5.3}], "agreement": {"margin": 0.05, "all methods": {"on_each_member's_sign": {"agree": 3, "disagree": 0}, "on_each_pair's_order": {"agree": 2, "disagree": 1}}, "one-shot HSE06 against r²SCAN+rVV10": {"on_each_member's_sign": {"agree": 3, "disagree": 0}, "on_each_pair's_order": {"agree": 2, "disagree": 1}, "mean_difference": 1.11, "mean_absolute_difference_as_percent_of_the_mean_size": 25.8, "mean_absolute_difference_in_changes_between_members_as_percent_of_their_mean_size": 59.4}, "HSE06 against r²SCAN+rVV10": {"on_each_member's_sign": {"agree": 3, "disagree": 0}, "on_each_pair's_order": {"agree": 2, "disagree": 1}, "mean_difference": 0.933, "mean_absolute_difference_as_percent_of_the_mean_size": 21.7, "mean_absolute_difference_in_changes_between_members_as_percent_of_their_mean_size": 78.1}}}, {"quantity": "the crystal's ionisation energy through the film's faces, as their mean, in eV", "methods_and_checks": ["Single points, in VASP unless another code is named, on r²SCAN+rVV10 structures that the learned potential PET-MAD searched, at 0 K with static nuclei. One-shot HSE06 is HSE06's energy and levels on r²SCAN+rVV10's orbitals, without self-consistency. The crystals' ionisation energies in HSE06, one-shot or self-consistent, against 9 from photoemission on oxides and GaN: 7% off on average (our mark is 10%), and 3 are too large in size; the changes between them are 71% off (mark 50%), and 24 of 27 go the right way. This missed our marks. A search with twice the effort, from another seed, found a lower form, by over 0.02 J/m², in 3 of 34 films with an ending or moved ions that keep their phase. The largest gain was 0.09 J/m², or 8% of their mean surface energy. The records give the forms so found, but a film with no such start may have missed as much. With hydrogen on the faces, the levels depend on which of several nearly tied arrangements is lowest. In 33 of our first 94 watered films with several forms, those within 0.1 eV of each other differed by over 0.5 eV in the vacuum's step, and by up to 1.9 eV, or 30% of an ionisation energy. One-shot gaps are wider than self-consistent ones by 10% in TiO2, 32% in CeO2, and within 5% of them in our other compounds that had both."], "members": [{"member": "HfO2", "note": "The bare film that its change counts from is only metastable, 0.27 J/m² over one that has left the phase, in r²SCAN+rVV10.", "r²SCAN+rVV10": 6.61, "one-shot HSE06": 7.36, "HSE06": 7.3}, {"member": "ZrO2", "note": "The bare film that its change counts from is only metastable, 0.24 J/m² over one that has left the phase, in r²SCAN+rVV10.", "r²SCAN+rVV10": 6.53, "one-shot HSE06": 7.27, "HSE06": 7.2}, {"member": "Hf0.5Zr0.5O2", "note": "The bare film that its change counts from is only metastable, 0.21 J/m² over one that has left the phase, in r²SCAN+rVV10.", "r²SCAN+rVV10": 6.57, "one-shot HSE06": 7.31, "HSE06": 7.25}], "agreement": {"margin": 0.05, "all methods": {"on_each_member's_sign": {"agree": 3, "disagree": 0}, "on_each_pair's_order": {"agree": 1, "disagree": 0, "too_close_to_tell": 2}}, "one-shot HSE06 against r²SCAN+rVV10": {"on_each_member's_sign": {"agree": 3, "disagree": 0}, "on_each_pair's_order": {"agree": 1, "disagree": 0, "too_close_to_tell": 2}, "mean_difference": 0.743, "mean_absolute_difference_as_percent_of_the_mean_size": 11.3, "mean_absolute_difference_in_changes_between_members_as_percent_of_their_mean_size": 12.5}, "HSE06 against r²SCAN+rVV10": {"on_each_member's_sign": {"agree": 3, "disagree": 0}, "on_each_pair's_order": {"agree": 1, "disagree": 0, "too_close_to_tell": 2}, "mean_difference": 0.68, "mean_absolute_difference_as_percent_of_the_mean_size": 10.4, "mean_absolute_difference_in_changes_between_members_as_percent_of_their_mean_size": 25.0}}}, {"quantity": "the energy of the change from the bare film, against free HF at 0 K, in eV for each pair of charges", "methods_and_checks": ["Single points, in VASP unless another code is named, on r²SCAN+rVV10 structures that the learned potential PET-MAD searched, at 0 K with static nuclei. One-shot HSE06 is HSE06's energy and levels on r²SCAN+rVV10's orbitals, without self-consistency. It hasn't been checked against measurements. A search with twice the effort, from another seed, found a lower form, by over 0.02 J/m², in 3 of 34 films with an ending or moved ions that keep their phase. The largest gain was 0.09 J/m², or 8% of their mean surface energy. The records give the forms so found, but a film with no such start may have missed as much."], "members": [{"member": "HfO2", "note": "The bare film that its change counts from is only metastable, 0.27 J/m² over one that has left the phase, in r²SCAN+rVV10.", "r²SCAN+rVV10": -4.154, "r²SCAN": -3.946, "PBEsol": -3.679, "LDA": -3.951, "one-shot HSE06": -3.561, "HSE06": -3.543}, {"member": "ZrO2", "note": "The bare film that its change counts from is only metastable, 0.24 J/m² over one that has left the phase, in r²SCAN+rVV10.", "r²SCAN+rVV10": -3.938, "r²SCAN": -3.769, "PBEsol": -3.415, "LDA": -3.703, "one-shot HSE06": -3.413, "HSE06": -3.41}, {"member": "Hf0.5Zr0.5O2", "note": "The bare film that its change counts from is only metastable, 0.21 J/m² over one that has left the phase, in r²SCAN+rVV10.", "r²SCAN+rVV10": -3.878, "r²SCAN": -3.691, "PBEsol": -3.373, "LDA": -3.579, "one-shot HSE06": -3.283, "HSE06": -3.266}], "agreement": {"margin": 0.03, "all methods": {"on_each_member's_sign": {"agree": 3, "disagree": 0}, "on_each_pair's_order": {"agree": 3, "disagree": 0}}, "r²SCAN against r²SCAN+rVV10": {"on_each_member's_sign": {"agree": 3, "disagree": 0}, "on_each_pair's_order": {"agree": 3, "disagree": 0}, "mean_difference": 0.188, "mean_absolute_difference_as_percent_of_the_mean_size": 4.7, "mean_absolute_difference_in_changes_between_members_as_percent_of_their_mean_size": 14.1}, "PBEsol against r²SCAN+rVV10": {"on_each_member's_sign": {"agree": 3, "disagree": 0}, "on_each_pair's_order": {"agree": 3, "disagree": 0}, "mean_difference": 0.501, "mean_absolute_difference_as_percent_of_the_mean_size": 12.6, "mean_absolute_difference_in_changes_between_members_as_percent_of_their_mean_size": 17.4}, "LDA against r²SCAN+rVV10": {"on_each_member's_sign": {"agree": 3, "disagree": 0}, "on_each_pair's_order": {"agree": 3, "disagree": 0}, "mean_difference": 0.246, "mean_absolute_difference_as_percent_of_the_mean_size": 6.2, "mean_absolute_difference_in_changes_between_members_as_percent_of_their_mean_size": 34.8}, "one-shot HSE06 against r²SCAN+rVV10": {"on_each_member's_sign": {"agree": 3, "disagree": 0}, "on_each_pair's_order": {"agree": 3, "disagree": 0}, "mean_difference": 0.571, "mean_absolute_difference_as_percent_of_the_mean_size": 14.3, "mean_absolute_difference_in_changes_between_members_as_percent_of_their_mean_size": 25.4}, "HSE06 against r²SCAN+rVV10": {"on_each_member's_sign": {"agree": 3, "disagree": 0}, "on_each_pair's_order": {"agree": 3, "disagree": 0}, "mean_difference": 0.584, "mean_absolute_difference_as_percent_of_the_mean_size": 14.6, "mean_absolute_difference_in_changes_between_members_as_percent_of_their_mean_size": 30.4}}}, {"quantity": "the mean surface stress, in N/m", "methods_and_checks": ["Single points, in VASP unless another code is named, on r²SCAN+rVV10 structures that the learned potential PET-MAD searched, at 0 K with static nuclei. One-shot HSE06 is HSE06's energy and levels on r²SCAN+rVV10's orbitals, without self-consistency. It hasn't been checked against measurements. A search with twice the effort, from another seed, found a lower form, by over 0.02 J/m², in 3 of 34 films with an ending or moved ions that keep their phase. The largest gain was 0.09 J/m², or 8% of their mean surface energy. The records give the forms so found, but a film with no such start may have missed as much."], "members": [{"member": "HfO2", "note": "The bare film that its change counts from is only metastable, 0.27 J/m² over one that has left the phase, in r²SCAN+rVV10.", "r²SCAN+rVV10": 3.15}, {"member": "ZrO2", "note": "The bare film that its change counts from is only metastable, 0.24 J/m² over one that has left the phase, in r²SCAN+rVV10.", "r²SCAN+rVV10": 2.95}, {"member": "Hf0.5Zr0.5O2", "note": "The bare film that its change counts from is only metastable, 0.21 J/m² over one that has left the phase, in r²SCAN+rVV10.", "r²SCAN+rVV10": 3.19}]}, {"quantity": "the vacuum's level beside the polarisation's negative face, over that beside its positive one, in eV", "methods_and_checks": ["Single points, in VASP unless another code is named, on r²SCAN+rVV10 structures that the learned potential PET-MAD searched, at 0 K with static nuclei. One-shot HSE06 is HSE06's energy and levels on r²SCAN+rVV10's orbitals, without self-consistency. It hasn't been checked against measurements. A search with twice the effort, from another seed, found a lower form, by over 0.02 J/m², in 3 of 34 films with an ending or moved ions that keep their phase. The largest gain was 0.09 J/m², or 8% of their mean surface energy. The records give the forms so found, but a film with no such start may have missed as much. With hydrogen on the faces, the levels depend on which of several nearly tied arrangements is lowest. In 33 of our first 94 watered films with several forms, those within 0.1 eV of each other differed by over 0.5 eV in the vacuum's step, and by up to 1.9 eV, or 30% of an ionisation energy."], "members": [{"member": "HfO2", "note": "The bare film that its change counts from is only metastable, 0.27 J/m² over one that has left the phase, in r²SCAN+rVV10.", "r²SCAN+rVV10": -0.88, "r²SCAN": -0.89, "PBEsol": -0.84, "LDA": -0.83}, {"member": "ZrO2", "note": "The bare film that its change counts from is only metastable, 0.24 J/m² over one that has left the phase, in r²SCAN+rVV10.", "r²SCAN+rVV10": -0.66, "r²SCAN": -0.67, "PBEsol": -0.63, "LDA": -0.62}, {"member": "Hf0.5Zr0.5O2", "note": "The bare film that its change counts from is only metastable, 0.21 J/m² over one that has left the phase, in r²SCAN+rVV10.", "r²SCAN+rVV10": -0.84, "r²SCAN": -0.85, "PBEsol": -0.79, "LDA": -0.78}], "agreement": {"margin": 0.05, "all methods": {"on_each_member's_sign": {"agree": 3, "disagree": 0}, "on_each_pair's_order": {"agree": 2, "disagree": 0, "too_close_to_tell": 1}}, "r²SCAN against r²SCAN+rVV10": {"on_each_member's_sign": {"agree": 3, "disagree": 0}, "on_each_pair's_order": {"agree": 2, "disagree": 0, "too_close_to_tell": 1}, "mean_difference": -0.01, "mean_absolute_difference_as_percent_of_the_mean_size": 1.3, "mean_absolute_difference_in_changes_between_members_as_percent_of_their_mean_size": 0.0}, "PBEsol against r²SCAN+rVV10": {"on_each_member's_sign": {"agree": 3, "disagree": 0}, "on_each_pair's_order": {"agree": 2, "disagree": 0, "too_close_to_tell": 1}, "mean_difference": 0.04, "mean_absolute_difference_as_percent_of_the_mean_size": 5.0, "mean_absolute_difference_in_changes_between_members_as_percent_of_their_mean_size": 9.1}, "LDA against r²SCAN+rVV10": {"on_each_member's_sign": {"agree": 3, "disagree": 0}, "on_each_pair's_order": {"agree": 2, "disagree": 0, "too_close_to_tell": 1}, "mean_difference": 0.05, "mean_absolute_difference_as_percent_of_the_mean_size": 6.3, "mean_absolute_difference_in_changes_between_members_as_percent_of_their_mean_size": 9.1}}}, {"quantity": "the polar shift in the film's middle, as a percentage of the crystal's", "methods_and_checks": ["Single points, in VASP unless another code is named, on r²SCAN+rVV10 structures that the learned potential PET-MAD searched, at 0 K with static nuclei. One-shot HSE06 is HSE06's energy and levels on r²SCAN+rVV10's orbitals, without self-consistency. It hasn't been checked against measurements. A search with twice the effort, from another seed, found a lower form, by over 0.02 J/m², in 3 of 34 films with an ending or moved ions that keep their phase. The largest gain was 0.09 J/m², or 8% of their mean surface energy. The records give the forms so found, but a film with no such start may have missed as much. With hydrogen on the faces, the levels depend on which of several nearly tied arrangements is lowest. In 33 of our first 94 watered films with several forms, those within 0.1 eV of each other differed by over 0.5 eV in the vacuum's step, and by up to 1.9 eV, or 30% of an ionisation energy."], "members": [{"member": "HfO2", "note": "The bare film that its change counts from is only metastable, 0.27 J/m² over one that has left the phase, in r²SCAN+rVV10.", "r²SCAN+rVV10": 112.0}, {"member": "ZrO2", "note": "The bare film that its change counts from is only metastable, 0.24 J/m² over one that has left the phase, in r²SCAN+rVV10.", "r²SCAN+rVV10": 114.0}, {"member": "Hf0.5Zr0.5O2", "note": "The bare film that its change counts from is only metastable, 0.21 J/m² over one that has left the phase, in r²SCAN+rVV10.", "r²SCAN+rVV10": 115.0}]}]}